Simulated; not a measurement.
{"formula": "Sc4SnC2As", "space_group": "P-6m2", "property": "Bader charges", "method": {"name": "r²SCAN, with Bader's analysis of the density", "program": "our DFT code", "known_error": "In our tests on over 100 crystals, our DFT code's and VASP's mean charges of an element differed by 0.01 e in the median, and by about 0.3 e at most, in perchlorates, where our DFT code's match a calculation with all the electrons."}, "notes": ["A Bader charge is not an oxidation state: in a salt it's usually smaller, and in an alloy it also counts how the atoms share the space.", "Our own script averages the atoms' charges, and gives any maximum of the density on a bond between two like atoms of a non-metal or metalloid to those atoms.", "Electrons between the atoms, as in an electride, count as an atom's unless the density has a maximum there.", "The values leave out spin–orbit coupling."], "values": {"mean_charges_e": {"Sc": 1.68, "Sn": -1.04, "C": -2.21, "As": -1.26}, "mean_basin_volumes_Å3": {"Sc": 10.5, "Sn": 33.3, "C": 18.1, "As": 26.8}}, "structure": {"cell": {"a": 3.388, "c": 13.919}, "sites": [["Sc", "2g", 0, 0, 0.3548], ["Sc", "2h", "1/3", "2/3", 0.1796], ["Sn", "1a", 0, 0, 0], ["C", "2i", "2/3", "1/3", 0.2649], ["As", "1d", "1/3", "2/3", 0.5]], "relaxed_in": "r²SCAN", "starting_structure": "a calculated one from the Open Quantum Materials Database"}, "ground_state": {"method": "r²SCAN", "program": "our DFT code", "energy_above_hull_meV_per_atom": 73, "magnetic_order": "none"}, "run_times": {"this_property": ["Our DFT code, r²SCAN single point with Bader charges (8 atoms, 900 k-points): 28 s on 4 vCPUs (AMD EPYC)."]}}